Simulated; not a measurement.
{"guest": "Pd", "face": "NiAl(100)", "about": "Pd in place of Ni, from the face inwards. That bears on whether it gathers at the face of a growing film of NiAl, or is buried in it. The face was cut from the crystal with a = 2.88 Å, with Al outermost.", "method": "Plane-wave PAW DFT in VASP 6.6.1, with its usual datasets at 450 eV. rev-vdW-DF2 made the structures, from the proposals of the learned potential PET-MAD. RPBE, BEEF-vdW and r²SCAN+rVV10 are single points on those, with all lengths scaled to each one's own lattice. The face is an ideal one, in a small cell with no other defect, and energies are electronic unless they say otherwise. The slab is Al40Ni32, 11.5 Å thick with its lowest 24 atoms held, in a cell of 0.66 nm² by 25 Å. Its k-mesh is 3×3 for structures and 4×4 shifted for energies, which are extrapolated from a Gaussian smearing of 0.2 eV, and have a dipole correction. The slab's runs have no spin, and each state was tested for a magnet from one start in rev-vdW-DF2. Against rev-vdW-DF2's, lengths are +1.3% in RPBE, +0.7% in BEEF-vdW, -0.7% in r²SCAN+rVV10. The guest is counted from solid Pd, and the atom that it replaces from ferromagnetic solid Ni, which needn't be in equilibrium with this compound.", "search": "One Ni atom was replaced in each of 2 of its planes. At each site, PET-MAD relaxed 32 starts up to 1.5 Å off the site, and DFT the lowest one or two that stayed within 2.4 Å of it and left the other atoms on theirs. Any structure in which whole planes of the film had slid was set aside, even if lower, since these values are for the unfaulted film. The guest may be lower between the atoms, on top of the face, or where a neighbour has filled the site, none of which is sought here, and nor is any barrier.", "known_errors": ["Our check against measurements, mostly quoted ones, had only lone atoms in pure metals, with no halogen and only two on a lattice site. It added the interstitials' zero-point energies. For the deepest H's energy against the enthalpy of solution in the bulk, in 14 cases (H), rev-vdW-DF2 was off by a mean 0.11 eV (24% of their mean size), and by 21% in the changes between them, which met our mark. The first figure is 42% in RPBE, 52% in BEEF-vdW and 23% in r²SCAN+rVV10. For the face's state against the deepest, beside the enthalpy of segregation, in 15 cases (C, S, Si and H), rev-vdW-DF2 was off by a mean 0.29 eV (23% of their mean size), and by 56% in the changes between them, which missed our mark. The first figure is 25% in RPBE, 25% in BEEF-vdW and 30% in r²SCAN+rVV10. Those on a lattice site were off by 0.70 eV (50%) and 0.75 eV (79%), against measurements that we had marked beforehand as weak.", "In random samples, the differences between a case's states and tops moved by a mean 0.01 eV (1% of their mean size) and at most 0.10 eV, in 174 cases, with two more k-points each way in rev-vdW-DF2. Lone atoms' formation energies then moved by a mean 0.01 eV (1% of their mean size) and at most 0.14 eV, in 171 cases. The Bader charges' grid wasn't tested.", "Our DFT code, a second code with its own datasets, differed on the energies between states and tops by a mean 0.02 eV (1% of their mean size) and at most 0.14 eV, in 122 cases, and in r²SCAN+rVV10 by a mean 0.02 eV (1% of their mean size) and at most 0.15 eV, in 122 cases. It didn't repeat the formation energies.", "On lattice sites, a larger slab moved those differences in rev-vdW-DF2 by a mean 0.11 eV (13% of their mean size) and at most 0.53 eV, in 18 cases, and the formation energies by a mean 0.09 eV (5% of their mean size) and at most 0.59 eV, in 20 cases.", "Between the atoms, a larger slab moved those differences in rev-vdW-DF2 by a mean 0.08 eV (4% of their mean size) and at most 0.37 eV, in 9 cases, and the formation energies by a mean 0.05 eV (4% of their mean size) and at most 0.20 eV, in 9 cases.", "With three times the starts, on the same potential, 1 of 119 states and 1 of 15 tops were new or over 0.05 eV lower."], "sites": [{"site_under_the_outermost_atoms_Å": 1.4, "the_guest_lies": "in the site", "formation_energy_eV": {"rev-vdW-DF2": -0.23, "RPBE": -0.24, "BEEF-vdW": -0.14, "r²SCAN+rVV10": -0.18, "range": "0.10 eV, 51% of their mean size", "signs": "agree"}, "energy_over_that_at_4.3_Å_eV": {"rev-vdW-DF2": -0.02, "RPBE": -0.02, "BEEF-vdW": -0.03, "r²SCAN+rVV10": 0.01, "range": "0.04 eV, of values near zero", "signs": "too near zero to tell"}, "in_rev-vdW-DF2": {"move_off_the_site_Å": 0.36, "height_over_the_clean_face's_outermost_atoms_Å": -1.0, "nearest_neighbours_Å": {"Al": [2.49, 2.49, 2.49, 2.49, 2.74, 2.74, 2.74, 2.74], "Ni": [2.89, 2.89, 2.89, 2.89]}, "bader_charge_e": -2.07, "largest_move_of_a_film_atom_Å": 0.23, "it_and_its_neighbours_Å": "Pd 0.00 0.00 -1.00; Al 0.00 2.24 0.11; Al -2.24 0.00 0.11; Al 0.00 -2.24 0.10; Al 2.24 0.00 0.10; Al -2.01 0.00 -2.85; Al 0.00 2.01 -2.85; Al 0.00 -2.01 -2.86; Al 2.01 0.00 -2.86; Ni -2.03 2.03 -1.34; Ni -2.03 -2.03 -1.34; Ni 2.03 2.03 -1.34; Ni 2.03 -2.03 -1.34"}}, {"site_under_the_outermost_atoms_Å": 4.3, "the_guest_lies": "in the site", "formation_energy_eV": {"rev-vdW-DF2": -0.21, "RPBE": -0.22, "BEEF-vdW": -0.11, "r²SCAN+rVV10": -0.18, "range": "0.11 eV, 61% of their mean size", "signs": "agree"}, "in_rev-vdW-DF2": {"move_off_the_site_Å": 0.04, "height_over_the_clean_face's_outermost_atoms_Å": -4.26, "nearest_neighbours_Å": {"Al": [2.56, 2.56, 2.56, 2.56, 2.57, 2.57, 2.57, 2.57], "Ni": [2.88, 2.88, 2.88, 2.88, 2.88, 2.89]}, "bader_charge_e": -2.09, "largest_move_of_a_film_atom_Å": 0.12, "it_and_its_neighbours_Å": "Pd 0.00 0.00 -4.26; Al -2.08 0.00 -5.75; Al 0.00 -2.08 -5.75; Al 0.00 2.08 -5.75; Al 2.08 0.00 -5.75; Al 0.00 2.10 -2.78; Al 2.10 0.00 -2.78; Al -2.10 0.00 -2.78; Al 0.00 -2.10 -2.78; Ni 0.00 0.00 -7.14; Ni -2.04 -2.04 -4.28; Ni -2.04 2.04 -4.28; Ni 2.04 2.04 -4.28; Ni 2.04 -2.04 -4.28; Ni 0.00 0.00 -1.37"}}], "doubts": ["Some of these results are doubtful; see the notes after them."], "notes_on_the_results": {"doubts": ["The clean slab may be a magnet, as its test with spin gave no usable energy."]}, "run_times": ["rev-vdW-DF2 single points on a crystal at several volumes in VASP, 3 runs (1 to 2 atoms): 356 to 381 s each on 16 vCPUs (AMD EPYC).", "RPBE single points on a crystal at several volumes in VASP, 3 runs (1 to 2 atoms): 25 to 41 s each on 16 vCPUs (AMD EPYC).", "BEEF-vdW single points on a crystal at several volumes in VASP, 3 runs (1 to 2 atoms): 225 to 385 s each on 16 vCPUs (AMD EPYC, Intel Xeon).", "r²SCAN+rVV10 single points on a crystal at several volumes in VASP, 3 runs (1 to 2 atoms): 84 to 106 s each on 16 vCPUs (AMD EPYC).", "a search with the learned potential PET-MAD, 3 runs (72 atoms): 48 to 61 s each on 16 vCPUs (AMD EPYC, Intel Xeon).", "rev-vdW-DF2 relaxation of a slab in VASP, with the learned potential PET-MAD choosing the steps, 4 runs (72 atoms): 341 to 745 s each on 16 vCPUs (AMD EPYC, Intel Xeon).", "rev-vdW-DF2 single point on a slab in VASP, with Bader's charges by critic2, 3 runs (72 atoms): 462 to 515 s each on 16 vCPUs (AMD EPYC, Intel Xeon).", "RPBE, BEEF-vdW and r²SCAN+rVV10 single points on a slab in VASP, 3 runs (72 atoms): 2,121 to 3,155 s each on 16 vCPUs (AMD EPYC, Intel Xeon).", "rev-vdW-DF2 test for spin in VASP, 3 runs (72 atoms): 2,203 to 8,242 s each on 16 vCPUs (AMD EPYC)."]}